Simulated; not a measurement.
{"formula": "NaTl5I6", "space_group": "C2/m", "property": "orbital make-up of the electronic states", "method": {"name": "r²SCAN+rVV10, with Löwdin's projections of the states", "program": "our DFT code", "known_error": "In our tests on 61 crystals, our DFT code and VASP agreed within 0.05 eV on a centre and 1 point on a share nine times in ten, but another choice of orbitals often changes a share by 10 to 60% of itself, and typically moves a centre by 0.1 eV, or by 0.3 for an early metal's d and 0.7 for a metal's p."}, "notes": ["Our DFT code projects the states on free atoms' orbitals, made orthogonal by Löwdin's method, and our own script averages over energy, so counts and shares are approximate.", "A shell's centre is the mean energy of the middle 80% of its filled states, over all its element's atoms, and its marks are the means around their 10% and 90% points. Its count includes its share of the bonds, so a formally empty shell has one too.", "Energies are from the valence-band top, and states are counted down to −17 eV. A shell may have gaps between its marks, so its centre is a mean and needn't be a level. Weight in a distant band can pull a mark far out, and the centre too.", "The shares of the highest filled and the lowest empty state are means over any states that are degenerate with them. Those within 0.3 eV can differ, since a flatter band nearby can outweigh that state.", "The rest of the states lies in shells that aren't named, such as most elements' outer s, or in no orbital, as between the atoms. Most metals' empty p shells aren't projected on, so their neighbours' counts and shares take in part of that weight.", "These states are calculated without spin–orbit coupling, which would split I 5p and Tl 6p.", "The remaining notes are on the crystal's structure and ground state.", "Without spin–orbit coupling, the gap in r²SCAN+rVV10 of a halide of Tl or Pb is typically about 10% too narrow.", "With spin–orbit coupling a gap in r²SCAN+rVV10 is usually too narrow, so it needn't be nearer the real one than the gap without."], "structure": {"cell": {"a": 8.46, "b": 14.47, "c": 8.397, "beta": 109.28}, "sites": [["Na", "2a", 0, 0, 0], ["Tl", "2d", 0, 0.5, 0.5], ["Tl", "4g", 0, 0.3367, 0], ["Tl", "4h", 0, 0.1744, 0.5], ["I", "4i", 0.2308, 0, 0.7485], ["I", "8j", 0.234, 0.1576, 0.2347]], "relaxed_in": "r²SCAN+rVV10", "starting_structure": "a calculated one from the Alexandria database"}, "values": {"filled_shells": {"Tl 6s": {"electrons_per_atom": 2.0, "centre_eV": -4.13, "lower_mark_eV": -5.2, "upper_mark_eV": -0.6}, "Tl 6p": {"electrons_per_atom": 0.9, "centre_eV": null, "lower_mark_eV": null, "upper_mark_eV": -1.2}, "I 5p": {"electrons_per_atom": 5.3, "centre_eV": -1.65, "lower_mark_eV": -3.4, "upper_mark_eV": -0.6}}, "shares_within_0.3_eV_of_the_valence_band_top_percent": {"I 5p": 67, "Tl 6s": 28, "Tl 6p": 3, "the rest": 1}, "shares_within_0.3_eV_of_the_conduction_band_bottom_percent": {"Tl 6p": 79, "I 5p": 5, "the rest": 16}, "shares_of_the_highest_filled_state_percent": {"I 5p": 66, "Tl 6s": 31, "Tl 6p": 1, "the rest": 2}, "shares_of_the_lowest_empty_state_percent": {"Tl 6p": 81, "I 5p": 3, "the rest": 16}}, "ground_state": {"method": "r²SCAN+rVV10", "program": "our DFT code", "energy_above_hull_meV_per_atom": 22, "magnetic_order": "none"}, "notes_on_the_results": {"notes": ["Part of Tl 6p lies far down, among the s bands, which pull its lower mark down to −12.0 eV, and can pull its centre too, which comes out at −3.46 eV, so neither is given as a value."]}, "run_times": {"this_property": ["Our DFT code, r²SCAN+rVV10 single point with density of states (12 atoms, 4×4×4 k-mesh, 448-point k-mesh for the density of states): 26 s on 16 vCPUs (AMD EPYC)."]}}